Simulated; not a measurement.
{"formula": "SrMg2As2", "space_group": "P-3m1", "property": "point defect", "of": {"defect": "As vacancy"}, "method": {"name": "DD-RSH-CAM supercell at one k-point, with the atoms held where r²SCAN+rVV10 left them after a search in PBEsol, and corrected for its size", "program": "VASP 6.6.1, with our DFT code for the band gap and the permittivities, and pydefect 0.10.1 for the correction", "known_error": "Seven anion vacancies' levels were 0.2 eV from measured ones on average."}, "notes": ["Charges from +3 to +1 were calculated, in a supercell of 50 atoms whose images lie 10.6 Å apart. There, at one mean-value k-point, away from Γ, VASP relaxed six defect structures with PBEsol, and then, with r²SCAN+rVV10, the best at each charge that the defect held. A relaxation stops, often at its first step in the second functional, once it is predicted to gain under 4 meV more in the first or 8 meV in the second, and that gain is counted. One that runs out of steps may have up to 50 meV left. The size correction (after Kumagai and Oba) uses a static permittivity of 12.4 to 14.2 by axis.", "A shallow level's depth isn't the hybrid's own, since the model takes its mass and permittivity from the study in r²SCAN.", "The remaining notes are on the crystal's structure and ground state.", "The gap in r²SCAN+rVV10 is typically 20 to 30% too narrow, by our tests."], "caution": "Some of these results are doubtful; see the notes after them.", "values": {"host_band_gap_eV": 2.14, "stable_charges": [3, 2, 1, 0], "further_charges_may_be_stable": true, "transition_levels": [{"charges": "+3/+2", "above_valence_band_eV": 0.01, "below_conduction_band_eV": 2.14}, {"charges": "+2/+1", "above_valence_band_eV": 0.48, "below_conduction_band_eV": 1.67}, {"charges": "+1/0", "above_valence_band_eV": 2.11, "below_conduction_band_eV": 0.03, "kind": "shallow donor"}]}, "structure": {"cell": {"a": 4.401, "c": 7.385}, "sites": [["Sr", "1a", 0, 0, 0], ["Mg", "2d", "1/3", "2/3", 0.3715], ["As", "2d", "1/3", "2/3", 0.738]], "relaxed_in": "r²SCAN+rVV10", "starting_structure": "a calculated one from the Materials Project"}, "ground_state": {"method": "r²SCAN+rVV10", "program": "our DFT code", "energy_above_hull_meV_per_atom": 0, "magnetic_order": "none"}, "notes_on_the_results": {"notes": ["VASP then ran DD-RSH-CAM on three of the defect's structures and on the perfect cell, with the atoms held. Those are the states that were stable in r²SCAN or might become so, and the hybrid hasn't tested any other charge. The valence-band top is the perfect cell's highest level, moved by r²SCAN's step from its k-point to the true top, and the gap of 2.1 eV is DD-RSH-CAM's by our DFT code. DD-RSH-CAM's share of exact exchange falls from 100% at short range to 13% at long range, which is the inverse of the crystal's electronic permittivity, and is half way between at 0.4 Å.", "As the Fermi level rises through the gap, the defect's charge goes from +3 to +2, then +1, then 0. (+3/+2) lies 0.01 eV above the valence-band top and 2.14 eV below the conduction-band bottom. (+2/+1) lies 0.48 eV above the valence-band top and 1.67 eV below the conduction-band bottom. (+1/0) is shallow: no supercell had that charge, and a hydrogen-like model with a calculated band mass of 0.38 free-electron masses binds it by roughly 0.03 eV. No negative state was found to be stable in the gap.", "Counting from the valence-band top, the study from r²SCAN+rVV10's energies, in HSE06's gap of 2.0 eV, has (+2/+1) at 0.31 eV; (+1/0) shallow, about 0.03 eV from the conduction-band bottom by a hydrogen-like model. That puts (+2/+1) 1.64 eV below HSE06's conduction-band bottom.", "At a charge of +3, its 4 nearest Mg (at first 2.67 to 2.71 Å away) move by 0.3 to 0.5 Å outwards, and its 3 nearest Sr (at first 3.19 Å away) move about 0.15 Å outwards. At a charge of +2, with one unpaired electron, its 4 nearest Mg (at first 2.67 to 2.71 Å away) move about 0.2 Å outwards, and its 3 nearest Sr (at first 3.19 Å away) move about 0.15 Å outwards. At a charge of +1, its 4 nearest Mg (at first 2.67 to 2.71 Å away) move by under 0.05 Å on average, and its 3 nearest Sr (at first 3.19 Å away) move about 0.1 Å outwards.", "No run was made at a charge of 0, so a deeper state there isn't ruled out. No run was made at a negative charge, since the search stops where PBEsol shows no level of the defect's own for more electrons, so such a state isn't ruled out. That near the valence-band top, and at so high a charge, (+3/+2) may not lie in the gap at all, given the error of the correction for the cell's size. No search was made for a distortion that traps its electron on the host's atoms, and one so light is taken to stay free."]}, "run_times": {"this_property": ["Our DFT code, r²SCAN DFPT permittivity and Born charges with their ground state (5 atoms, 144 k-points, 320-point k-mesh for the density and further k-points of its own for the field's response): 38 s on 4 vCPUs (AMD EPYC).", "Our DFT code, RPA@r²SCAN dielectric matrix at one q-point with its ground state (5 atoms, 9 k-points, 1,112 empty bands, 150 eV screening cutoff): 17 s on 16 vCPUs (AMD EPYC).", "Our DFT code, DD-RSH-CAM single point (5 atoms, 75 k-points): 12 s on 16 vCPUs (AMD EPYC).", "Our DFT code, DD-RSH-CAM's screened stand-in single point with band energies (5 atoms, 75 k-points, bands at 4 k-points): 27 s on 16 vCPUs (AMD EPYC).", "Our DFT code, r²SCAN single point, 2 runs (5 atoms): 6 s (75 k-points) and 7 s (375 k-points) on 4 vCPUs (AMD EPYC).", "Our DFT code, r²SCAN single point with band energies, 2 runs (5 atoms, 75 k-points): 7 s (bands at 25 k-points) and 9 s (bands at 69 k-points) on 4 vCPUs (AMD EPYC).", "Our DFT code, HSE06 single point with band energies (5 atoms, 75 k-points, bands at 4 k-points): 20 s on 16 vCPUs (AMD EPYC).", "Our DFT code, r²SCAN single point with band energies (5 atoms, 196 k-points, bands at 4 k-points): 6 s on 4 vCPUs (AMD EPYC).", "Our DFT code, r²SCAN DFPT Γ-point phonons, permittivity and Born charges with their ground state (5 atoms, 144 k-points, 320-point k-mesh for the density and further k-points of its own for the field's response): 20 s on 16 vCPUs (AMD EPYC).", "pydefect, finite-size charge corrections, 12 runs: 2 to 3 s each on 4 vCPUs, summing to 29 s.", "Its runs, timed or not, include those on the perfect crystal, and the semilocal search for the defect's structures."]}}